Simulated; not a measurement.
{"material": "amorphous Hf₀.₉Be₀.₁O₁.₉ on GaN", "family": "amorphous insulators on GaN and silicon carbide", "design": {"channel": "GaN", "host": "Hf", "guest": "Be", "share": 0.1, "nitrogen": 0}, "what": "one cell of amorphous Hf₀.₉Be₀.₁O₁.₉", "formula": "Be4Hf32O68", "method": "Quenched from the melt with the learned potential PET-MAD, which also gave the vibrations, and relaxed with its cell in r²SCAN (our DFT code). The gap with vibrations is from one snapshot, so its difference from the gap at rest is noisy. A gap is at Γ. It passes over one filled level for every 20 anions, and up to as many empty ones that are spread over fewer than ten atoms. The optical permittivity is from r²SCAN in VASP.", "check_against_measurements": {"summary": "Barriers for holes were compared with 18 photoemission values from three groups, mostly of simple oxides on GaN. A change of insulator within one group's values was 0.63 eV off, against 1.03 eV for predicting no change, but among the metal oxides alone it was hardly better than predicting no change. Barriers for electrons failed the same check (1.6 eV off, no better than no change), and oxynitrides, the interface's own dipole and the other properties are unchecked.", "properties": {"barrier for holes": {"bar": "missed, with an error in a change of 0.63 eV, where 0.5 was allowed and predicting no change gives 1.03", "least_change_taken_as_resolved": "0.65 eV"}}, "failed": {"barrier for electrons": "an error in a change of 1.63 eV, against a bar of 0.50 and 1.60 for predicting no change"}}, "known_limit": "Against 12 measured cases on GaN and SiC, ten of this method's conduction edges were within about 0.8 eV, as often high as low. MgO's was about 3 eV too low, and that of an oxide of Al and Ti 1.5 eV too high. So a change in the barrier for electrons between insulators was no better than predicting none.", "caveats": ["By our own rule, a cell is partly crystallised if its cations' strongest Bragg peak is over half a perfect crystal's. Glassy ones have 0.15 to 0.4 of it, and some lie between.", "The hybrid's gaps of these glasses can miss those of real films by about 2 eV either way. Silica's is 9.9 eV against a measured 8.9 (Afanas'ev and Stesmans, 2000), and MgO's barriers on GaN are 2.3 eV for holes and 0.1 for electrons, against a measured 1.2 and 2.8 (Supardan and colleagues, 2019)."], "quench_ps": 13.8, "partly_crystallised": false, "density_g_cm3": 8.951, "optical_permittivity_zz": 4.195, "gap_ev": {"r2scan": 4.524, "hse06": 5.609, "dielectric_dependent_pbe0": 6.255, "dielectric_dependent_pbe0_with_vibrations": 5.995}, "cations": {"Be": {"anions_around": 4.0, "median_bond_angstrom": 1.629}, "Hf": {"anions_around": 6.406, "median_bond_angstrom": 2.098}}, "largest_force_left_ev_angstrom": 0.049, "structure_from_learned_potential": {"lattice_angstrom": [[10.823, 0.0, 0.0], [0.0, 10.823, 0.0], [0.0, 0.0, 10.823]], "sites_fractional": [["O", 0.6466, 0.0579, 0.4499], ["Hf", 0.928, 0.6069, 0.6731], ["Hf", 0.7154, 0.4731, 0.9017], ["Hf", 0.3068, 0.9209, 0.8308], ["O", 0.7919, 0.745, 0.6779], ["O", 0.7932, 0.1003, 0.0257], ["O", 0.393, 0.5481, 0.3666], ["Hf", 0.7327, 0.4644, 0.2396], ["Hf", 0.8342, 0.7149, 0.0657], ["Hf", 0.9874, 0.1207, 0.6798], ["O", 0.1603, 0.8456, 0.9339], ["O", 0.884, 0.625, 0.4882], ["Hf", 0.9982, 0.8535, 0.8322], ["Hf", 0.2239, 0.5457, 0.4767], ["O", 0.3195, 0.5916, 0.133], ["O", 0.1211, 0.4317, 0.0895], ["O", 0.829, 0.6401, 0.2436], ["O", 0.3362, 0.081, 0.3009], ["Hf", 0.0934, 0.282, 0.9753], ["O", 0.4606, 0.7937, 0.867], ["Hf", 0.5622, 0.9019, 0.0154], ["Be", 0.3214, 0.9425, 0.3486], ["O", 0.0442, 0.198, 0.3658], ["O", 0.0758, 0.4326, 0.8541], ["O", 0.2123, 0.9786, 0.4498], ["Hf", 0.8422, 0.2056, 0.4017], ["O", 0.5503, 0.4759, 0.1824], ["Hf", 0.4398, 0.2504, 0.8932], ["O", 0.6004, 0.8267, 0.596], ["Hf", 0.1342, 0.8453, 0.1257], ["O", 0.8094, 0.5026, 0.0588], ["O", 0.2531, 0.3013, 0.2605], ["Hf", 0.3799, 0.4135, 0.1635], ["O", 0.1313, 0.0327, 0.1221], ["O", 0.257, 0.6302, 0.8853], ["O", 0.262, 0.2176, 0.9892], ["O", 0.0752, 0.2044, 0.8176], ["Hf", 0.9312, 0.0391, 0.1407], ["O", 0.1191, 0.9677, 0.7339], ["O", 0.7796, 0.8473, 0.4288], ["O", 0.5423, 0.5487, 0.8399], ["O", 0.6907, 0.2779, 0.2653], ["Hf", 0.2318, 0.1761, 0.43], ["O", 0.0917, 0.5299, 0.3266], ["O", 0.9638, 0.6669, 0.8778], ["O", 0.9879, 0.2261, 0.1173], ["Be", 0.8295, 0.3213, 0.664], ["O", 0.4554, 0.2361, 0.1107], ["O", 0.4928, 0.7428, 0.0946], ["Be", 0.5184, 0.4777, 0.4163], ["O", 0.595, 0.5934, 0.6239], ["O", 0.9344, 0.8855, 0.0146], ["Hf", 0.7253, 0.0865, 0.846], ["O", 0.3184, 0.3229, 0.7421], ["O", 0.7141, 0.8442, 0.1309], ["O", 0.6568, 0.5127, 0.401], ["O", 0.3689, 0.959, 0.0178], ["O", 0.21, 0.3625, 0.4944], ["O", 0.9968, 0.8638, 0.2536], ["Hf", 0.696, 0.6789, 0.486], ["O", 0.6446, 0.3172, 0.973], ["O", 0.8879, 0.3776, 0.3186], ["O", 0.4986, 0.3751, 0.512], ["O", 0.6395, 0.0662, 0.6818], ["O", 0.3882, 0.1591, 0.547], ["Hf", 0.1715, 0.8563, 0.5771], ["Hf", 0.5713, 0.1963, 0.5644], ["Hf", 0.1078, 0.5764, 0.9678], ["Hf", 0.6389, 0.9182, 0.3148], ["O", 0.7161, 0.6676, 0.923], ["O", 0.1689, 0.1682, 0.6138], ["Hf", 0.1354, 0.3554, 0.6787], ["Hf", 0.4671, 0.4588, 0.6737], ["O", 0.9678, 0.2998, 0.6081], ["Hf", 0.6432, 0.1848, 0.1154], ["O", 0.5502, 0.2931, 0.7417], ["Hf", 0.4254, 0.713, 0.2645], ["O", 0.8918, 0.0637, 0.527], ["O", 0.8149, 0.4623, 0.7423], ["O", 0.5596, 0.0985, 0.9402], ["Hf", 0.9858, 0.6861, 0.3352], ["O", 0.395, 0.4248, 0.9766], ["O", 0.5645, 0.0221, 0.17], ["Hf", 0.3175, 0.0991, 0.1243], ["O", 0.4533, 0.8814, 0.3563], ["O", 0.037, 0.6774, 0.1161], ["O", 0.0295, 0.7662, 0.6684], ["O", 0.3292, 0.5614, 0.6236], ["O", 0.319, 0.8357, 0.6705], ["O", 0.8313, 0.2139, 0.7675], ["Hf", 0.7515, 0.9426, 0.5886], ["O", 0.8102, 0.0666, 0.2716], ["O", 0.1451, 0.7202, 0.4508], ["O", 0.2707, 0.8278, 0.243], ["Hf", 0.0634, 0.3551, 0.2593], ["Hf", 0.6157, 0.7344, 0.7611], ["Be", 0.3116, 0.1719, 0.674], ["O", 0.0847, 0.5264, 0.6165], ["O", 0.8732, 0.9788, 0.7571], ["O", 0.6026, 0.7269, 0.3296], ["O", 0.3574, 0.0942, 0.7912], ["O", 0.6752, 0.8983, 0.8664], ["O", 0.7419, 0.2815, 0.5424], ["Hf", 0.4141, 0.6198, 0.967]]}, "structure_after_r2scan": {"lattice_angstrom": [[10.78, -0.073, -0.032], [-0.073, 10.871, -0.067], [-0.032, -0.067, 10.822]], "sites_fractional": [["O", 0.6572, 0.0679, 0.4465], ["Hf", 0.9245, 0.615, 0.67], ["Hf", 0.7069, 0.4754, 0.8944], ["Hf", 0.3092, 0.9244, 0.8265], ["O", 0.7831, 0.7426, 0.6721], ["O", 0.7898, 0.0999, 0.0296], ["O", 0.3939, 0.5741, 0.3876], ["Hf", 0.7424, 0.4584, 0.2471], ["Hf", 0.8321, 0.7137, 0.0622], ["Hf", 0.9923, 0.1319, 0.6941], ["O", 0.165, 0.8547, 0.9295], ["O", 0.882, 0.6346, 0.4837], ["Hf", 0.0027, 0.8662, 0.8317], ["Hf", 0.2221, 0.5562, 0.467], ["O", 0.3335, 0.5838, 0.1423], ["O", 0.1105, 0.4216, 0.0902], ["O", 0.8299, 0.6378, 0.2383], ["O", 0.3388, 0.0838, 0.3009], ["Hf", 0.0856, 0.2588, 0.9757], ["O", 0.453, 0.7917, 0.8665], ["Hf", 0.5614, 0.9016, 0.0142], ["Be", 0.3268, 0.947, 0.3478], ["O", 0.0436, 0.1944, 0.3724], ["O", 0.0816, 0.3993, 0.8497], ["O", 0.2164, 0.984, 0.4515], ["Hf", 0.8471, 0.1974, 0.4028], ["O", 0.5362, 0.4447, 0.236], ["Hf", 0.4454, 0.252, 0.8903], ["O", 0.5966, 0.8376, 0.5986], ["Hf", 0.1345, 0.8398, 0.1201], ["O", 0.8018, 0.501, 0.0552], ["O", 0.2517, 0.2895, 0.2517], ["Hf", 0.3744, 0.4026, 0.1599], ["O", 0.1322, 0.0278, 0.1243], ["O", 0.2399, 0.6226, 0.9026], ["O", 0.2603, 0.2155, 0.9845], ["O", 0.0224, 0.1156, 0.8843], ["Hf", 0.9323, 0.0358, 0.1368], ["O", 0.1265, 0.9742, 0.7265], ["O", 0.7801, 0.8524, 0.4314], ["O", 0.5348, 0.5525, 0.8334], ["O", 0.7059, 0.2696, 0.2605], ["Hf", 0.2344, 0.1759, 0.4309], ["O", 0.0934, 0.5356, 0.3206], ["O", 0.9627, 0.6665, 0.8686], ["O", 0.9885, 0.2221, 0.1313], ["Be", 0.8363, 0.328, 0.6682], ["O", 0.4534, 0.2319, 0.1045], ["O", 0.4924, 0.7422, 0.0918], ["Be", 0.5271, 0.472, 0.3887], ["O", 0.5777, 0.6051, 0.6156], ["O", 0.9348, 0.8789, 0.0126], ["Hf", 0.7334, 0.0857, 0.8464], ["O", 0.3276, 0.3214, 0.7462], ["O", 0.7152, 0.8447, 0.1282], ["O", 0.6699, 0.5169, 0.4041], ["O", 0.3729, 0.964, 0.014], ["O", 0.1968, 0.368, 0.4701], ["O", 0.9978, 0.8572, 0.2485], ["Hf", 0.693, 0.6849, 0.4852], ["O", 0.6357, 0.3245, 0.9752], ["O", 0.8925, 0.3802, 0.3273], ["O", 0.5049, 0.3768, 0.4981], ["O", 0.643, 0.076, 0.6814], ["O", 0.3893, 0.1685, 0.548], ["Hf", 0.1691, 0.8621, 0.5759], ["Hf", 0.579, 0.2021, 0.5608], ["Hf", 0.0872, 0.5567, 0.9631], ["Hf", 0.6478, 0.9221, 0.3097], ["O", 0.712, 0.6677, 0.9207], ["O", 0.1725, 0.1848, 0.6302], ["Hf", 0.157, 0.3786, 0.6664], ["Hf", 0.4709, 0.4576, 0.6609], ["O", 0.9804, 0.309, 0.6308], ["Hf", 0.6406, 0.1872, 0.1102], ["O", 0.5585, 0.3059, 0.7368], ["Hf", 0.4267, 0.7186, 0.2667], ["O", 0.8995, 0.0711, 0.5396], ["O", 0.8122, 0.4682, 0.7398], ["O", 0.5653, 0.1021, 0.9343], ["Hf", 0.9843, 0.6875, 0.3339], ["O", 0.4028, 0.426, 0.9787], ["O", 0.5687, 0.0239, 0.167], ["Hf", 0.3137, 0.0979, 0.1236], ["O", 0.4594, 0.8895, 0.3541], ["O", 0.0377, 0.6722, 0.106], ["O", 0.0237, 0.7767, 0.6675], ["O", 0.3034, 0.5233, 0.633], ["O", 0.315, 0.8286, 0.668], ["O", 0.8311, 0.2229, 0.773], ["Hf", 0.7513, 0.9481, 0.5903], ["O", 0.8199, 0.0527, 0.2758], ["O", 0.1449, 0.7257, 0.4482], ["O", 0.2725, 0.8316, 0.2391], ["Hf", 0.0668, 0.3531, 0.2665], ["Hf", 0.6085, 0.7389, 0.758], ["Be", 0.3164, 0.1785, 0.6777], ["O", 0.0773, 0.5374, 0.6084], ["O", 0.868, 0.9769, 0.7521], ["O", 0.6056, 0.7307, 0.3247], ["O", 0.3641, 0.0954, 0.7875], ["O", 0.6702, 0.8983, 0.8634], ["O", 0.7527, 0.2843, 0.5431], ["Hf", 0.4073, 0.6185, 0.9669]]}, "run_times": ["r²SCAN and HSE06 on the channel's crystal in our DFT code (4 atoms): 11 s on 16 vCPUs (Intel Xeon).", "melt, quench and vibrations of the glass with PET-MAD, 6 runs (104 atoms): 2,281 to 2,843 s each on 4 vCPUs (AMD EPYC).", "r²SCAN relaxation of the glass in our DFT code, 6 runs (104 atoms): 133 to 531 s each on 16 vCPUs (AMD EPYC).", "levels of the glass in our DFT code, once with HSE06 and twice with dielectric-dependent PBE0, 6 runs (104 atoms): 481 to 760 s each on 16 vCPUs (AMD EPYC).", "melt and quench of the insulator on the channel with PET-MAD, 10 runs (284 atoms): 1,080 to 3,690 s each on 16 vCPUs (AMD EPYC).", "r²SCAN relaxation of the stack in our DFT code, 10 runs (374 atoms): 522 to 1,413 s each on 16 vCPUs (AMD EPYC, Intel Xeon)."]}